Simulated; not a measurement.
{"reaction": "InH2(CF3) → InH2 + CF3", "what": "Loss of CF3 from dihydrido(trifluoromethyl)indium as a radical, in the gas", "ligands": {"CF3": "trifluoromethyl"}, "about": "Each species is calculated as one uncharged molecule in vacuum, in its lowest form found, whatever its form in a real solid, liquid or vapour. Molecules are chosen to fill series, and some have never been made.", "series": ["Loss of CF3 from MH2(CF3) as a radical, in the gas", "Loss of X from InH2X as a radical, in the gas", "Loss of CF3 from In(CF3)Z2 as a radical, in the gas"], "method": {"program": "The DFT code, in Gaussian basis sets, with all electrons and scalar relativity (X2C).", "structures": "Shapes, conformers and spins were searched with the learned potential OrbMol-v2. The lowest few of each spin were then relaxed in PBE0-D3(BJ), which also gave the harmonic vibrations. That used x2c-TZVPPall on C and H, and the energies' basis on other atoms.", "energies": "Single points on those structures, each with a search for lower electronic states, in x2c-TZVPPall (quadruple zeta from K on) with added diffuse functions, and with no counterpoise correction. Open shells are unrestricted, and so is a singlet where that lowers it. Each species has the spin that is lowest in ωB97M-V, which is the main method. ωB97M(2) is a double hybrid.", "CCSD(T)": "On restricted Hartree–Fock orbitals, in x2c-TZVPPall, plus MP2's change on going to x2c-QZVPPall with added diffuse functions. Hf to Hg instead have cc-pwCVTZ-PP and cc-pwCVQZ-PP, with core potentials. The valence is correlated, with any shells just under it, and the rest is frozen. It isn't extrapolated to a complete basis.", "thermal_terms": "An ideal gas at 1 bar, of rigid rotors with PBE0-D3(BJ)'s unscaled harmonic vibrations. The entropy of modes under about 100 cm⁻¹ is damped by Grimme's formula. Only one conformer counts, so entropies and free energies of floppy molecules are rough. All the methods share these terms, and the spin–orbit shift.", "charges_and_bond_orders": "Intrinsic charges and spin populations come from the DFT code's own form of intrinsic atomic orbitals, and bond orders are Wiberg–Mayer indices in similar orbitals.", "spin_orbit_coupling": "Its shift is that of self-consistent two-component PBE0, in a triple-zeta basis with spin–orbit core potentials on heavy atoms. A light degenerate radical has its first-order lowering instead, and a free F, Cl or Br atom has its hydride's shift plus that lowering (an atom's from the DFT code's built-in PBE atom)."}, "check_against_measurements": "This reaction counts as unchecked, as the check had too few cases like it. On 36 measured main-group bond enthalpies (nearly all to H, halogens or alkyls, and none of them to Ga or In), ωB97M-V is off by a mean of 10 kJ/mol (3.1%), and passes the marks that were set beforehand.", "check_of_the_search": "Of 139 random reactions that were searched again, with 2.5 times the effort and other random starts, 0 of 263 species and 2 of 32 saddles came out over 4 kJ/mol lower. The largest fall in a barrier was 41 kJ/mol (13%). The reaction enthalpies moved by a mean of 0.1 kJ/mol (0.04%). That leaves out 1 whose repeat hadn't ended.", "products_less_reactants": {"enthalpy_at_298_K_kJ_per_mol": {"ωB97M-V": 273.7, "PBE0-D3(BJ)": 249.3, "r²SCAN-D4": 240.8, "ωB97M(2)": 269.2, "CCSD(T)": 266.6}, "agreement": "The 5 values agree on its sign. They span 33 kJ/mol, or 12% of ωB97M-V's.", "its_parts_kJ_per_mol": {"ωB97M-V electronic energy": 281.4, "spin–orbit shift": -0.1, "PBE0-D3(BJ) zero-point energy": -8.9, "heating to 298 K": 1.3}, "PBE0-D3(BJ)_entropy_at_298_K_J_per_mol_K": 149, "ωB97M-V_Gibbs_energy_at_1_bar_kJ_per_mol": {"298 K": 229, "500 K": 199, "700 K": 169}, "D3(BJ)_dispersion's_part_of_PBE0's_value_kJ_per_mol": 4.3}, "the_broken_bond_in_PBE0-D3(BJ)": {"ligand": "CF3", "distances_Å": {"In–C": 2.229}, "bond_order": 0.76, "relaxed_force_constant_N_per_m": 165, "ligand's_intrinsic_charge_e": -0.34, "ligand's_Bader_charge_e": -0.52, "electronic_energy_to_part_the_unrelaxed_fragments_kJ_per_mol": 286, "their_relaxation_afterwards_kJ_per_mol": {"the rest": -3, "the ligand": -27}}, "ceilings_on_the_rate": {"method": "A rough ceiling, as no path was searched: the equilibrium constant, times the rate at which the two products would rejoin if every collision of hard spheres 5 Å across did so, and at most kT/h. A barrier to rejoining, a change of spin or the need to line up makes the real rate lower, perhaps by powers of ten. It's the forward rate alone, in the high-pressure limit, so a small molecule at a reactor's pressure can be far slower, and a surface far faster. The rates aren't checked against measurements, and an error of 10 kJ/mol changes one 8-fold at 300 °C. The methods share their entropies, whose error can be tenfold too, and isn't in the spread.", "200 °C": {"log10_of_the_rate_per_s": {"ωB97M-V": -12.6, "PBE0-D3(BJ)": -9.9, "r²SCAN-D4": -9.0, "ωB97M(2)": -12.1, "CCSD(T)": -11.8}, "spread_across_methods_in_powers_of_ten": 3.6, "in_ωB97M-V": {"set_by": "the products' parting", "ΔH_kJ_per_mol": 271, "log10_of_the_prefactor_of_exp(−ΔH/RT)_per_s": 17.3}}, "300 °C": {"log10_of_the_rate_per_s": {"ωB97M-V": -7.4, "PBE0-D3(BJ)": -5.2, "r²SCAN-D4": -4.4, "ωB97M(2)": -7.0, "CCSD(T)": -6.7}, "spread_across_methods_in_powers_of_ten": 3.0, "in_ωB97M-V": {"set_by": "the products' parting", "ΔH_kJ_per_mol": 270, "log10_of_the_prefactor_of_exp(−ΔH/RT)_per_s": 17.2}}, "400 °C": {"log10_of_the_rate_per_s": {"ωB97M-V": -3.7, "PBE0-D3(BJ)": -1.8, "r²SCAN-D4": -1.2, "ωB97M(2)": -3.4, "CCSD(T)": -3.2}, "spread_across_methods_in_powers_of_ten": 2.6, "in_ωB97M-V": {"set_by": "the products' parting", "ΔH_kJ_per_mol": 268, "log10_of_the_prefactor_of_exp(−ΔH/RT)_per_s": 17.1}}}, "species": [{"species": "InH2(CF3)", "name": "dihydrido(trifluoromethyl)indium", "formula": "CH2F3In", "spin": "singlet", "starts_relaxed": {"by the learned potential": 24, "by DFT, until clearly higher": 4}, "in_PBE0-D3(BJ)": {"bonds_to_the_centre": [{"ligand": "H", "count": 2, "distances_Å": {"In–H": 1.714}, "bond_order": 0.93, "relaxed_force_constant_N_per_m": 197, "ligand's_intrinsic_charge_e": -0.17}, {"ligand": "CF3", "count": 1, "distances_Å": {"In–C": 2.229}, "bond_order": 0.76, "relaxed_force_constant_N_per_m": 165, "ligand's_intrinsic_charge_e": -0.34}], "angles_degrees": {"C–In–H": [116], "H–In–H": [128]}, "centre's_charge_e": {"intrinsic": 0.68, "Bader": 1.19}, "dipole_moment_D": 2.66, "highest_filled_level_eV": -8.18, "orbital_gap_eV": 5.86, "zero_point_energy_kJ_per_mol": 64.6, "entropy_at_298_K_J_per_mol_K": 350, "strongest_harmonic_infrared_bands_[cm⁻¹,km/mol]": [[569, 182], [1072, 228], [1095, 195], [1156, 249], [1857, 245]], "atoms_Å": "In 0.000 0.000 0.000; H -0.865 -1.456 0.262; H -0.595 1.482 -0.623; F 2.752 -1.227 0.338; C 2.156 -0.037 0.566; F 2.306 0.212 1.891; F 2.907 0.885 -0.073"}}, {"species": "InH2", "name": "indium dihydride", "formula": "H2In", "spin": "doublet", "⟨S²⟩_in_ωB97M-V": 0.753, "starts_relaxed": {"by the learned potential": 8, "by DFT, until clearly higher": 3}, "in_PBE0-D3(BJ)": {"bonds_to_the_centre": [{"ligand": "H", "count": 2, "distances_Å": {"In–H": 1.758}, "bond_order": 0.94, "relaxed_force_constant_N_per_m": 160, "ligand's_intrinsic_charge_e": -0.17}], "angles_degrees": {"H–In–H": [121]}, "centre's_charge_e": {"intrinsic": 0.35, "Bader": 0.72}, "centre's_intrinsic_spin_population": 0.8, "dipole_moment_D": 0.42, "highest_filled_level_eV": -5.42, "orbital_gap_eV": 2.86, "zero_point_energy_kJ_per_mol": 23.4, "entropy_at_298_K_J_per_mol_K": 234, "strongest_harmonic_infrared_bands_[cm⁻¹,km/mol]": [[605, 144], [1625, 130], [1686, 473]], "atoms_Å": "In 0.000 0.000 0.000; H 0.752 0.451 -1.524; H 0.871 -0.969 1.181"}}, {"species": "CF3", "name": "trifluoromethyl radical", "formula": "CF3", "smiles": "F[C](F)F", "spin": "doublet", "⟨S²⟩_in_ωB97M-V": 0.752}], "run_times": ["search over shapes, conformers and spins, with the learned potential OrbMol-v2, 3 runs (3 to 7 atoms): 9 to 27 s each on 4 vCPUs (AMD EPYC).", "PBE0-D3(BJ) relaxations and vibrations, in the DFT code, 3 runs (3 to 7 atoms): 25 to 313 s each on 4 vCPUs (AMD EPYC).", "single points in four functionals, with PBE0's charges and bond orders, in the DFT code, 3 runs (3 to 7 atoms): 10 to 66 s each on 4 vCPUs (AMD EPYC).", "PBE0 single points without and with spin–orbit coupling, in the DFT code, 3 runs (3 to 7 atoms): 5 to 9 s each on 4 vCPUs (AMD EPYC).", "CCSD(T) in a triple-zeta basis, and MP2 in a quadruple-zeta one, in the DFT code (7 atoms): 38 s on 8 vCPUs (AMD EPYC).", "CCSD(T) in a triple-zeta basis, and MP2 in a quadruple-zeta one, in the DFT code, 2 runs (3 to 4 atoms): 17 s each on 4 vCPUs (AMD EPYC).", "PBE0-D3(BJ) single points of the two unrelaxed fragments, in the DFT code (3 atoms): 7 s on 4 vCPUs (AMD EPYC)."]}